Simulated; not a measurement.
{"fragment": "SiHOH", "formula": "SiH2O", "face": "tetragonal WSi₂(112)", "about": "Part of a network of reactions for the thermal atomic layer deposition of WSi2 on itself. The slab was cut from the crystal at rev-vdW-DF2's lattice (a = 3.226, c = 7.858 Å), and is 8.4 Å thick, with its lowest 57% of atoms held and Si outermost. In rev-vdW-DF2 it had the lowest surface energy of 19 endings of 9 low-index faces that aren't polar, each in its smallest cell, at chemical potentials midway between those of the film's equilibria with its two neighbouring solids. In rev-vdW-DF2's tests of this slab with Cl, CO and an adatom, a finer k-mesh than the energies' moved an energy of adsorption by up to 0.005 eV (0.3%), a wider cell (where the site was the same) by 0.04 eV (2.4%), and more held layers by 0.09 eV (5.5%), where the percentages are of those energies' mean size. Its outer atoms shift off their symmetric places, in patterns that lie within 0.02 eV a cell of one another. The film is taken to be this form of the crystal, though it may grow in another, or be amorphous.", "method": "Plane-wave PAW DFT. rev-vdW-DF2 made the structures and vibrations, from starts that learned potentials proposed, and r²SCAN+rVV10, optB88-vdW and RPBE are single points on those structures. optB88-vdW is close kin to rev-vdW-DF2, so their agreement shows little, and RPBE has no dispersion, so it binds large fragments too weakly. A star marks what is adsorbed. Each fragment is alone in its cell on a clean face, where a film that grows is crowded and rough. Energies are electronic, with no zero-point energy unless they say so. The slab is W24Si60, with its lowest 48 atoms held, in a cell of 1.24 nm² by 25 Å, with a dipole correction. Its k-mesh is 2×2 shifted for structures and 3×3 for energies, which are extrapolated from a Gaussian smearing of 0.2 eV. Each energy had a search for lower electronic states. rev-vdW-DF2's also tested for a magnet, and the other methods have spin only where it found one. Free molecules and solids were relaxed in rev-vdW-DF2 too, in cells and meshes of their own, and each method has one cutoff for them and the slab. Atoms count as bonded within 1.22 times the sum of their covalent radii plus 0.1 Å, and hollows of different stacking aren't told apart. Wavenumbers are with the slab held still, so by the reduced mass the stretch of a bond to one of its atoms is too low, by up to about half where that atom is much the lighter.", "search": "The learned potential PET-MAD relaxed 40 starts, which were made by docking it at random sites. It then tried 16 changes to the lowest. Another learned potential relaxed 96 more starts. DFT relaxed 5 of the proposed structures.", "known_errors": ["Against 9 binding energies of H, O and small molecules on Ru, Rh and Ir, derived from measurements, the mean absolute error was 0.33 eV (29% of the mean size) in rev-vdW-DF2, 0.49 (43%) in r²SCAN+rVV10, 0.33 (29%) in optB88-vdW and 0.29 (25%) in RPBE. In rev-vdW-DF2, all of them were too strong. RPBE's error is mostly that of NH₃ and two alkanes, which it binds too weakly or not at all. In rev-vdW-DF2, 7 differences between them of over 0.2 eV (0.61 on average) were 25% off, and 100% had the right sign. So rev-vdW-DF2 missed our pass mark (0.2 eV and 25%, with differences under 50% off and 85% right in sign). Trends between faces are barely tested. No measured case had a halogen, a precursor or a large ligand, or was on Mo or a compound.", "A random 75 early fragments were searched again, about three times as hard and from another seed. In rev-vdW-DF2 that found a state over 0.1 eV lower (3% of a mean formation energy) in 6 of them, by at most 0.8 eV. The larger ones among them had had about 50 to 65 starts on PET-MAD, where later ones have 112."], "first_starts_that_became_something_else_on_PET-MAD": {"OH* + SiH*": 5, "SiOH* + H*": 3}, "formation_energy_eV": {"reaction": "H2O(g) + SiH4(g) → SiHOH* + 2 H2(g)", "rev-vdW-DF2": -1.41, "r²SCAN+rVV10": -1.55, "optB88-vdW": -1.38, "RPBE": -0.81, "range": "0.74 eV, 57% of their mean size (0.17 eV without RPBE)", "signs": "agree"}, "in_rev-vdW-DF2": {"bonded": "Si to 1 Si and 1 W", "bonds_to_the_slab_Å": {"Si3–Si(s)": [2.3], "Si3–W(s)": [2.58]}, "own_bonds_Å": {"O1–H2": 0.98, "O1–Si3": 1.66, "Si3–H4": 1.49}, "bader_charge_e": 0.19, "bader_charges_e": {"O1": -1.38, "H2": 0.56, "Si3": 1.65, "H4": -0.64}, "work_function_eV": {"clean": 4.63, "with_it": 4.84}, "d_band_centre_of_the_bonded_atoms_when_clean_eV": -0.31, "largest_move_of_a_slab_atom_Å": 0.25, "wavenumbers_cm-1": "61 129 189 234 318 344 546 763 816 894 2133 3600", "poses_and_their_eV_above_it_on_the_structures_mesh": [["Si to 1 Si and 1 W", 0.0], ["Si to 1 Si and 1 W", 0.04], ["Si to 1 Si and 1 W", 0.05], ["Si to 2 Si", 0.07], ["Si to 1 Si and 1 W", 0.13]], "structure_Å": "O1 0.00 0.00 2.24; H2 -0.78 0.36 1.78; Si3 0.99 -1.01 1.36; H4 2.02 -1.43 2.35; W(s) 1.48 -0.75 -1.16; Si(s) 0.02 -2.69 0.13"}, "run_times": ["a search for a fragment's poses with the learned potential PET-MAD (88 atoms): 240 s on 16 vCPUs (AMD EPYC).", "relaxations with a learned potential, and not DFT (88 atoms): 16 s on one shared H100.", "rev-vdW-DF2 relaxation of a slab, 6 runs (84 to 88 atoms): 26 to 166 s each on 16 vCPUs (AMD EPYC).", "rev-vdW-DF2 single point on a slab, with a search for lower electronic states, 3 runs (84 to 88 atoms): 16 to 268 s each on 16 vCPUs (AMD EPYC).", "r²SCAN+rVV10 single point on a slab, with a search for lower electronic states, 2 runs (84 to 88 atoms): 82 to 133 s each on 16 vCPUs (AMD EPYC).", "optB88-vdW single point on a slab, with a search for lower electronic states, 2 runs (84 to 88 atoms): 29 to 56 s each on 16 vCPUs (AMD EPYC).", "RPBE single point on a slab, with a search for lower electronic states, 2 runs (84 to 88 atoms): 19 to 41 s each on 16 vCPUs (AMD EPYC).", "rev-vdW-DF2 force constants of an adsorbate by finite differences in the DFT code (88 atoms): 361 s on 16 vCPUs (AMD EPYC)."]}